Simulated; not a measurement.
{"formula": "Cs3Ge2Br3Cl4", "space_group": "Imm2", "property": "refractive index and optical absorption", "method": {"name": "r²SCAN+rVV10 by independent particles, moved to HSE06's gap, without excitons, local fields, phonons or spin–orbit coupling", "program": "dft", "known_error": "In our tests on 54 crystals with direct gaps over 1.2 eV, it missed the refractive index measured below the gap by 3% on average, while Abbe numbers were about a quarter too high, and absorption near the edge was often only half the measured."}, "notes": ["The onsets share the error of HSE06's gap. In our tests on 31 oxides and halides of Zn, Cd, Ga, In, Ge, Sn or Sb, HSE06's gap was nearly always narrower than the measured one, by 0.55 eV on average.", "Coordinates of k are in the reciprocal axes of the conventional cell.", "The remaining notes are on the crystal's structure and ground state.", "The gap of a halide in r²SCAN+rVV10 is typically 25 to 35% too narrow, by our tests."], "caution": "Some of these results are doubtful; see the notes after them.", "values": {"refractive_index_at_long_wavelengths": 2.11, "electronic_permittivity": 4.5, "refractive_index_at_589_nm": 2.32, "refractive_index_at_589_nm_by_polarisation": {"along a": 2.69, "along b": 2.14, "along c": 2.11}, "birefringence_at_long_wavelengths": 0.429, "birefringence_at_589_nm": 0.584, "abbe_number": null, "onset_of_direct_absorption_at_1_per_μm_eV": 1.76, "onset_above_band_gap_eV": 0.0, "onset_of_direct_absorption_at_10_per_μm_eV": 2.48, "direct_absorption_at_589_nm_per_μm": 4.5, "efficiency_of_an_ideal_solar_cell_0.5_μm_thick_by_direct_absorption_percent": 27.7}, "structure": {"cell": {"a": 5.465, "b": 28.032, "c": 5.35}, "sites": [["Cs", "2a", 0, 0, 0], ["Cs", "4d", 0, 0.184, 0.0038], ["Ge", "4d", 0, 0.3985, 0.0243], ["Br", "2b", 0, 0.5, -0.0006], ["Br", "4d", 0, 0.0974, 0.499], ["Cl", "4d", 0, 0.306, 0.0183], ["Cl", "4d", 0, 0.4005, 0.4664]], "relaxed_in": "r²SCAN+rVV10", "starting_structure": "a calculated one from the Alexandria database"}, "ground_state": {"method": "r²SCAN+rVV10", "program": "dft", "energy_above_hull_meV_per_atom": 18, "magnetic_order": "none"}, "notes_on_the_results": {"notes": ["Every transition is moved up by 0.40 eV, which makes the least direct gap 1.76 eV, as in HSE06. That is also its band gap.", "The transition across r²SCAN+rVV10's least direct gap, at the zone-boundary point k = (0.5, 0, 0.5), is allowed: its Kane energy 2|p|²/m is 4.93 eV, as a mean over polarisations (15 along a, 0.00 along b and 0.00 along c).", "Some polarisation reaches 1 per μm at 1.76 eV, and at 2.73 eV all of them do, a spread of 0.97 eV. By axis, it is first reached at 1.76 eV along a, 2.73 eV along b and 2.32 eV along c.", "Up to 9 eV, the mean ε₂, smoothed by 0.1 eV, has 5 peaks, of which the lowest in energy and the most prominent are 3.0 at 2.9 eV, 3.2 at 5.0 eV, 2.5 at 6.3 eV and 3.5 at 8.9 eV.", "Light of 589 nm lies above the direct gap, so the index there is the real part of a complex one, which we haven't tested and which can change fast with the wavelength. The mean index rises by 0.0715 from 656 to 486 nm, for an Abbe number of 18.4, which doesn't count, since the crystal absorbs at or near those wavelengths.", "The mean indices, the absorption, its onsets and the efficiency are from n and k averaged over the three principal polarisations, whose permittivities are the eigenvalues of the complex tensor. The electronic permittivity is the mean of those eigenvalues in the static limit, and so needn't be the mean index squared. At 589 nm the three polarisations have indices of 2.11, 2.14 and 2.69, and coefficients 4πk/λ of 0.10, 0.01 and 13 per μm. Where the polarisations differ much, a real film or powder can be far from their mean, depending on its grains' size and orientation.", "Sunlight (AM1.5G) offers 20.8 mA/cm² above the band gap of 1.76 eV, of which a film 500 nm thick on a mirror, with no reflection at its front, absorbs 20.6. With only the radiative loss of a perfect absorber with that gap, a film's efficiency would be 27.7%."]}, "run_times": {"this_property": ["HSE06 single point with band energies (12 atoms, 35 k-points, bands at 3 k-points): 22 s on 16 vCPUs (AMD EPYC).", "r²SCAN+rVV10 single point with independent-particle optics (12 atoms, 48 k-points, 24-point k-mesh for the optics, 123 bands, k·p interpolation between the k-points): 2.0 min on 4 vCPUs (Intel Xeon).", "r²SCAN+rVV10 single point with independent-particle optics (12 atoms, 48 k-points, 1 k-point for the optics, 21 empty bands): 93 s on 4 vCPUs (Intel Xeon).", "Together these used 20 vCPU-minutes."]}}